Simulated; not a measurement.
{"what": "Modifying a surface, as before an etch: added HCl, on bare hexagonal La₂O₃(0001)", "coverage": "14 HCl molecules in the cell, which is 11.6 per nm², or 14/9 for each (1×1) cell of the unreconstructed face", "series": "The coverage changes, through 1, 2, 4, 7, 9 and 14 in the cell.", "method": "Plane-wave PAW DFT in our DFT code, with a smooth cutoff centred on 570 eV, a Γ-centred 2×2 mesh, a dipole correction, and Gaussian smearing of 0.02 eV, extrapolated to zero. Slabs and gases were relaxed in r²SCAN+rVV10. RPBE, rev-vdW-DF2 and HSE06 are single points on the r²SCAN+rVV10 structures and lattice, and of those only rev-vdW-DF2 has dispersion. The cell keeps the untreated lattice, so a modified layer can be strained. Energies have no zero-point, thermal or spin–orbit terms, and none is a barrier. Each slab's energy had a search for lower electronic states, spin-polarised ones included (a lighter one in HSE06). Each gas is the lowest of a few shapes, in each functional's own lowest spin, which needn't be the measured ground state.", "starting_surface": "La₃₆O₅₄, over 120.3 Å². The slab was cut from the bulk crystal, with 2 layers of five planes, of which the lowest is held. Its back is bare and relaxed.", "search": "Basin hopping with short anneals, on the learned potentials PET-MAD-XS and PET-MAD-S (1.6), which have no spin, tried 10,048 structures, with the added atoms on the surface, in its bonds and beneath it. From the lowest, 400 more were tried on another learned potential. The lowest structures with other added elements were also tried here, first on a learned potential. The structure shown was missed by this coverage's own search, and made from the lowest with another element in the added one's place. The surface's own atoms could move, but none was added or lost. A structure didn't count if a molecule had come off (but for a hydride that hydrogen bonds hold), if two like added atoms had bonded, if one lay among the held atoms, or if it stood over 6 Å above the starting top. DFT calculated 22 of them and relaxed 10, with PET-MAD-S choosing the optimiser's steps. The lowest in this cell needn't be the real surface's form, nor one that it can reach.", "known_errors": "This surface's values haven't been checked against measurements. On elemental metals, r²SCAN+rVV10 overbound 14 measured adatoms by a mean 12% of their bonds (0.41 eV), and RPBE erred by 5%. Against nine measured enthalpies of reactions among main-group gases, the bare electronic energies were off by a mean 2% (0.16 eV) in r²SCAN+rVV10, 8% in RPBE, 5% in rev-vdW-DF2 and 2% in HSE06. Against four of tungsten's fluorides, which also lack spin–orbit coupling, r²SCAN+rVV10 overbound by a mean 7% (0.9 eV). Removal energies haven't been checked against measurements, and aren't etch rates. They can jump by several eV between coverages, with how well the hole heals. Of about 1,600 whose remaining atoms another calculation also reached, a fifth were over 10% lower with the rest in its lowest known form. RPBE's removal energies can be far below the others'. In one test each on Si, TiN and HfO₂, relaxing the slabs in RPBE at its own volume raised them by 1, 5 and 19% (up to 0.65 eV), which closed under a fifth of that difference. A second search, twice as hard and from another seed, ended over 0.05 eV a cell above or below the first in 3 of 78 plain overlayers, and in 33 of 76 rebuilt layers. Those 33 differed by a median 3% of the mean reaction energy (0.04 eV), and four by over 10%. On the same structures and one k-point, VASP differed from our DFT code by a mean 0.7% in both 173 reaction energies (0.01 eV) and 100 removal energies (0.03 eV). Lower structures can still have been missed. A rebuilt layer's shift of levels depends on the structure that its search ended in, which all the methods share. In 76 such layers a second search moved it by a mean 22% (0.24 eV) in r²SCAN+rVV10, and by up to 2 eV, with a change of sign. It moved 78 plain overlayers' shifts by a mean 4%, and seven of those by 0.05 to 0.5 eV.", "lowest_structure_in_r²SCAN+rVV10": "Back bonds broken in the cell: 34. Added atoms that lie beneath a neighbour, other than H on N, O or a halogen: 6. Atoms other than H, N, O, S and halogens that lie over 1.2 Å from the starting places that they best match: 9 La (up to 4.8 Å; 9 lifted by over 1.5 Å, and at most 4.4). With so many moved, another matching of the atoms could give far fewer broken and new bonds. Still whole: 0 of the 14 HCl. New bonds among the surface's own atoms: 5 La–O. The added atoms have parted a group of 23 of its own atoms from the rest, so which atom came from where is unsure.", "reaction_energies_eV (negative is downhill)": [{"reaction": "HCl(g) → HCl(surface, split or whole)", "mean_from_the_starting_surface": {"r²SCAN+rVV10": -2.09, "RPBE": -1.54, "rev-vdW-DF2": -1.87, "HSE06": -1.96}, "methods_on_its_sign": "they agree", "mean_from_9_to_14_in_the_cell": {"r²SCAN+rVV10": -1.79, "RPBE": -1.35, "rev-vdW-DF2": -1.61, "HSE06": -1.69}}], "taking_off_an_atom": {"about": "The energy to take one atom of the surface into the gas, alone or with ligands from within 5 Å. PET-MAD-S ranked up to 12 unlike atoms that have enough within that reach, mostly with only their own and the nearest others, and DFT relaxed what the easiest of those left behind. That had no further search, so each value is an upper bound on its reaction's energy in this cell. A lone atom was taken from a modified site. Bonds and moves are net changes, since a like atom can drop into the hole. Only these products were tried.", "from_this_surface": [{"leaves_as": "LaCl₃(g)", "its_unpaired_electrons_in_r²SCAN+rVV10": 0, "energy_eV": {"r²SCAN+rVV10": 6.26, "RPBE": 3.38, "rev-vdW-DF2": 5.69, "HSE06": 4.82}, "methods_on_the_sign": "they agree", "bonds_cut": {"La–O": 3, "La–Cl": 6}, "net_bonds_gained_by_the_rest": {"La–Cl": 1, "La–O": 1}, "its_ligands": "It had 3 of its 3 ligands already.", "atoms_tried": 9, "largest_move_of_the_rest_Å": 2.12, "with_the_rest_in_its_lowest_known_form": {"about": "Another calculation reached a lower structure of the remaining atoms, by taking LaCl₃ off the surface with added HCl (14 in the cell), in another structure of that surface. Getting there from this one may take several hops, which weren't calculated.", "energy_eV": {"r²SCAN+rVV10": 5.1, "RPBE": 3.27, "rev-vdW-DF2": 4.75, "HSE06": 4.3}}}, {"leaves_as": "H₂O(g)", "its_unpaired_electrons_in_r²SCAN+rVV10": 0, "energy_eV": {"r²SCAN+rVV10": 1.43, "RPBE": 0.68, "rev-vdW-DF2": 1.26, "HSE06": 1.04}, "methods_on_the_sign": "they agree", "bonds_cut": {"La–O": 2, "O–H": 1}, "its_ligands": "It had 1 of its 2 ligands, and took 1 from other atoms.", "atoms_tried": 12, "largest_move_of_the_rest_Å": 1.43}]}, "the_modified_layer": {"about": "All in r²SCAN+rVV10, as means over each group. For the surface's own atoms, two numbers are the values before and after the modification. Bonds are judged by distance. A back bond joins two of the starting surface's atoms, other than H and terminal groups, and counts as broken once it's 25% longer or another atom has gone into it. ICOHP (more negative for a stronger covalent bond, and not a bond energy) and the bond order ICOBI come from our DFT code's own, still provisional projection, and compare only between bonds of the same elements. Bader's charges are left out where their basins are in doubt. Löwdin's depend on the projection, and show only trends. An H on an anion can lie near enough to La to count as bonded to it, here and in the removals, which is only a contact.", "added_atoms": [{"atoms": "7 Cl, bonded to 3 La", "height_over_those_Å": 1.71, "Bader_charge_e": -0.77, "Löwdin_charge_e": -0.36, "Cl–La": {"length_Å": 3.019, "range_Å": [2.92, 3.21], "ICOHP_eV": -2.12, "ICOBI": 0.33}}, {"atoms": "3 Cl, bonded to 4 La, with at least one of those over 0.6 Å above it", "height_over_those_Å": 0.7, "Bader_charge_e": -0.78, "Löwdin_charge_e": -0.3, "Cl–La": {"length_Å": 3.054, "range_Å": [2.97, 3.17], "ICOHP_eV": -1.93, "ICOBI": 0.28}}, {"atoms": "1 Cl, bonded to 1 La, with at least one of those over 0.6 Å above it", "height_over_those_Å": -2.39, "Bader_charge_e": -0.78, "Löwdin_charge_e": -0.49, "Cl–La": {"length_Å": 3.098, "ICOHP_eV": -1.84, "ICOBI": 0.28}}, {"atoms": "1 Cl, bonded to 3 La, with at least one of those over 0.6 Å above it", "height_over_those_Å": -1.42, "Bader_charge_e": -0.79, "Löwdin_charge_e": -0.39, "Cl–La": {"length_Å": 3.073, "range_Å": [2.97, 3.16], "ICOHP_eV": -1.99, "ICOBI": 0.31}}, {"atoms": "1 Cl, bonded to 2 La, with at least one of those over 0.6 Å above it", "height_over_those_Å": -2.04, "Bader_charge_e": -0.77, "Löwdin_charge_e": -0.45, "Cl–La": {"length_Å": 3.15, "ICOHP_eV": -1.56, "ICOBI": 0.24}}, {"atoms": "1 Cl, bonded to 2 La", "height_over_those_Å": 2.19, "Bader_charge_e": -0.76, "Löwdin_charge_e": -0.39, "Cl–La": {"length_Å": 2.957, "ICOHP_eV": -2.41, "ICOBI": 0.38}}, {"atoms": "14 H, bonded to 1 O", "height_over_those_Å": 0.01, "Bader_charge_e": 0.58, "Löwdin_charge_e": 0.38, "H–O": {"length_Å": 0.968, "ICOHP_eV": -9.36, "ICOBI": 0.79}}], "lowest_and_highest_added_atom_over_the_starting_top_Å": [-1.71, 4.74], "mean_distance_to_the_nearest_like_added_atom_Å": {"H": 2.95, "Cl": 3.7}, "the_surface's_atoms": [{"atoms": "2 La, bonded to 1 Cl of the added atoms", "rise_Å": 0.04, "Bader_charge_e": [2.08, 2.15], "change_of_Löwdin_charge_e": 0.06, "back_bonds_an_atom": {"before": 7.0, "kept": 6.0, "broken": 1.0}, "kept_back_bonds": {"to": "O", "length_Å": [2.49, 2.448], "ICOHP_eV": [-3.25, -3.31], "ICOBI": [0.458, 0.457]}}, {"atoms": "5 La, bonded to 2 Cl of the added atoms", "rise_Å": -0.01, "Bader_charge_e": [2.08, 2.11], "change_of_Löwdin_charge_e": -0.02, "back_bonds_an_atom": {"before": 7.0, "kept": 5.0, "broken": 2.0}, "kept_back_bonds": {"to": "O", "length_Å": [2.447, 2.394], "ICOHP_eV": [-3.48, -3.73], "ICOBI": [0.486, 0.517]}}, {"atoms": "3 lifted La, bonded to 2 Cl of the added atoms", "rise_Å": 2.81, "Bader_charge_e": [2.09, 2.21], "change_of_Löwdin_charge_e": 0.04, "back_bonds_an_atom": {"before": 6.0, "kept": 4.7, "broken": 1.3, "new": {"O": 1.0}}, "kept_back_bonds": {"to": "O", "length_Å": [2.508, 2.486], "ICOHP_eV": [-3.43, -3.17], "ICOBI": [0.523, 0.437]}}, {"atoms": "1 La, bonded to 3 Cl of the added atoms", "rise_Å": -0.02, "Bader_charge_e": [2.08, 2.08], "change_of_Löwdin_charge_e": -0.07, "back_bonds_an_atom": {"before": 7.0, "kept": 4.0, "broken": 3.0}, "kept_back_bonds": {"to": "O", "length_Å": [2.381, 2.35], "ICOHP_eV": [-3.84, -4.16], "ICOBI": [0.53, 0.596]}}, {"atoms": "4 lifted La, bonded to 3 Cl of the added atoms", "rise_Å": 2.82, "Bader_charge_e": [2.09, 2.17], "change_of_Löwdin_charge_e": -0.01, "back_bonds_an_atom": {"before": 6.0, "kept": 3.8, "broken": 2.2, "new": {"O": 0.2}}, "kept_back_bonds": {"to": "O", "length_Å": [2.448, 2.445], "ICOHP_eV": [-3.86, -3.59], "ICOBI": [0.581, 0.51]}}, {"atoms": "2 lifted La, bonded to 4 Cl of the added atoms", "rise_Å": 3.28, "Bader_charge_e": [2.09, 2.13], "change_of_Löwdin_charge_e": -0.06, "back_bonds_an_atom": {"before": 6.0, "kept": 3.0, "broken": 3.0, "new": {"O": 0.5}}, "kept_back_bonds": {"to": "O", "length_Å": [2.535, 2.457], "ICOHP_eV": [-3.24, -3.75], "ICOBI": [0.497, 0.537]}}, {"atoms": "5 O, bonded to 1 H of the added atoms", "rise_Å": -0.03, "Bader_charge_e": [-1.42, -1.34], "change_of_Löwdin_charge_e": 0.03, "back_bonds_an_atom": {"before": 5.4, "kept": 3.0, "broken": 2.4}, "kept_back_bonds": {"to": "La", "length_Å": [2.636, 2.513], "ICOHP_eV": [-2.57, -2.86], "ICOBI": [0.389, 0.381]}}, {"atoms": "9 lifted O, bonded to 1 H of the added atoms", "rise_Å": 2.88, "Bader_charge_e": [-1.4, -1.31], "change_of_Löwdin_charge_e": 0.0, "back_bonds_an_atom": {"before": 4.3, "kept": 2.4, "broken": 1.9, "new": {"La": 0.3}}, "kept_back_bonds": {"to": "La", "length_Å": [2.518, 2.537], "ICOHP_eV": [-3.36, -2.79], "ICOBI": [0.513, 0.386]}}], "broken_back_bonds_in_the_cell": 34}, "levels_eV": {"about": "The edges are the highest filled and lowest empty levels on the mesh, from the vacuum over the top face. The whole slab's are often states of its untreated back, so the upper half's take only levels with a third or more of their weight above about the starting slab's middle, and can jump by 1 eV or more as a level crosses that share. They are a thin slab's, which may be surface states, and aren't the bulk's ionisation energy or electron affinity.", "edges": {"r²SCAN+rVV10": {"before": {"whole_slab": [-5.77, -1.34], "upper_half": [-5.77, -1.35]}, "after": {"whole_slab": [-6.99, -3.16], "upper_half": [-6.99, -3.16]}}, "HSE06": {"before": {"whole_slab": [-6.39, -1.05], "upper_half": [-6.39, -1.05]}, "after": {"whole_slab": [-7.63, -2.77], "upper_half": [-7.63, -2.67]}}}, "rise_of_the_vacuum_level_over_the_held_atoms'_potential": {"r²SCAN+rVV10": 1.73, "RPBE": 1.74, "rev-vdW-DF2": 1.62, "HSE06": 1.77}}, "other_structures": {"others_that_r²SCAN+rVV10_relaxed_to_within_0.01_to_0.2_eV_a_cell": 0, "some_with_other_sites_or_bonds (which needn't be the next lowest)": [{"r²SCAN+rVV10_energy_above_this_one_eV_a_cell": 0.39, "added_atoms": "14 H bonded to 1 O; 6 Cl bonded to 2 La; 5 Cl bonded to 3 La; 1 Cl bonded to 1 La, with at least one of those over 0.6 Å above it; 1 Cl bonded to 2 La, with at least one of those over 0.6 Å above it; 1 Cl bonded to 3 La, with at least one of those over 0.6 Å above it. Broken bonds of the surface's own: 35. New ones: 12."}, {"r²SCAN+rVV10_energy_above_this_one_eV_a_cell": 0.78, "added_atoms": "14 H bonded to 1 O; 8 Cl bonded to 3 La; 3 Cl bonded to 2 La; 1 Cl bonded to 1 La, with at least one of those over 0.6 Å above it; 1 Cl bonded to 3 La, with at least one of those over 0.6 Å above it; 1 Cl bonded to 4 La, with at least one of those over 0.6 Å above it. Broken bonds of the surface's own: 33. New ones: 5."}, {"r²SCAN+rVV10_energy_above_this_one_eV_a_cell": 1.48, "added_atoms": "12 H bonded to 1 O; 5 Cl bonded to 2 La; 4 Cl bonded to 3 La, with at least one of those over 0.6 Å above it; 2 Cl bonded to 3 La; 2 Cl bonded to 4 La, with at least one of those over 0.6 Å above it; 1 Cl bonded to 1 La; 1 H bonded to 1 La and 1 O; 1 H bonded to 2 La and 1 O. Broken bonds of the surface's own: 35. New ones: 7."}]}, "structure": {"about": "Relaxed in r²SCAN+rVV10, in Cartesian Å, and without its 45 deepest atoms.", "cell": [[11.786, 0.0, 0.0], [-5.893, 10.207, 0.0], [0.0, 0.0, 30.0]], "added": ["Cl 0.77 8.62 17.01", "Cl 1.45 1.21 16.87", "Cl 6.75 1.89 16.80", "H 4.06 8.25 16.55", "Cl 4.73 5.42 16.26", "Cl -2.55 7.61 16.25", "Cl -0.41 4.40 16.23", "H 10.40 1.93 16.18", "H 8.14 4.90 16.10", "H -0.43 9.99 13.53", "H 2.89 0.02 13.40", "Cl 0.76 2.52 13.16", "H 7.54 1.71 12.66", "H 1.62 8.75 12.59", "H 3.92 4.17 12.57", "H 3.94 10.04 12.38", "Cl -1.27 8.38 12.08", "Cl 4.70 1.94 12.02", "H 7.35 4.59 11.82", "H 1.86 3.26 10.89", "H -0.23 6.96 10.77", "H 5.75 3.16 10.74", "H -1.88 10.15 10.71", "Cl 3.90 6.78 10.69", "Cl 9.81 3.40 10.69", "Cl 7.84 0.02 10.65", "Cl -5.85 10.19 10.62", "Cl 7.81 6.83 10.56"], "others": ["La 4.13 0.30 16.04", "O 4.06 8.72 15.71", "O 10.12 1.55 15.34", "La 2.35 3.86 15.28", "O 4.05 2.33 15.26", "O 7.98 4.73 15.17", "La 8.15 0.03 15.03", "O 1.98 5.96 14.74", "La 0.04 7.05 14.62", "La -5.76 9.98 14.60", "O -0.18 9.91 14.46", "La 5.96 3.45 14.42", "O -3.34 9.77 14.19", "O 6.15 7.80 13.91", "La -2.05 3.60 13.85", "La 3.90 7.06 13.81", "La -3.59 6.90 13.62", "O -1.52 5.72 13.58", "O 7.79 1.93 13.57", "O 1.80 8.27 13.41", "O 4.07 4.64 13.40", "O 4.07 9.81 13.30", "O 7.46 4.68 12.77", "O 1.96 3.41 9.94", "O 6.00 3.51 9.86", "O 0.03 6.72 9.86", "O -2.03 10.21 9.75", "La 3.94 2.27 8.80", "La -0.06 9.03 8.73", "La 1.91 5.64 8.72", "La 0.05 2.28 8.70", "La -1.92 5.69 8.68", "La 7.81 2.29 8.67", "La 3.93 9.08 8.67", "La 5.88 5.62 8.66", "La -3.90 9.11 8.66", "O 9.83 1.13 8.07", "O 2.00 7.96 8.05", "O 5.86 7.94 8.05", "O 5.94 1.11 8.03", "O 3.91 4.57 8.02", "O 7.89 4.56 8.01", "O -0.04 4.50 8.00", "O -2.00 7.90 7.99", "O 1.93 1.14 7.99"]}, "run_times": ["r²SCAN+rVV10 relaxation of the starting surface in our DFT code, with other functionals' single points (90 atoms): 2,592 s on 16 vCPUs (Intel Xeon).", "r²SCAN+rVV10 relaxations of a gas in our DFT code, with other functionals' single points, 3 runs (2 to 4 atoms): 187 to 800 s each on 8 vCPUs (AMD EPYC, Intel Xeon).", "relaxations with the treatment undone, on the learned potential PET-MAD-S (1.6): 33 s on 16 vCPUs (AMD EPYC 9755).", "HSE06 single points in our DFT code, from r²SCAN+rVV10's states, 2 runs (90 to 118 atoms): 48 to 119 s each on one H100.", "basin hopping on the learned potentials PET-MAD-XS and PET-MAD-S (1.6), 2 runs (118 atoms): 2,362 to 5,483 s each on 16 vCPUs (AMD EPYC).", "random changes to structures, with no calculation, 2 runs: 7 s each on 4 vCPUs (AMD EPYC, Intel Xeon).", "relaxations with a learned potential, and not DFT, 5 runs (118 atoms): 2 to 30 s each on one shared H100.", "r²SCAN+rVV10 relaxations of a coverage's candidates in our DFT code, with other functionals' single points, 3 runs (118 atoms): 981 to 2,562 s each on 16 vCPUs (AMD EPYC, Intel Xeon 6975P-C).", "r²SCAN+rVV10 relaxations of the surfaces that products leave behind, in our DFT code, with other functionals' single points (114 atoms): 5,242 s on 16 vCPUs (Intel Xeon 6975P-C)."]}